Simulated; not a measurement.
{"formula": "Ba3In2MoO9", "space_group": "Immm", "property": "band gap under pressure", "method": {"name": "r²SCAN, from cells of slightly less and more volume with the shape and atoms relaxed, at 0 K", "program": "dft", "known_error": "In our tests of r²SCAN on nine mostly stiff crystals without moments, the gap's dE/d ln V was on average 1.0 eV from the measured one and its dE/dP 7 meV per GPa, though a soft crystal's error per GPa can be many times that."}, "notes": ["The remaining notes are on the crystal's structure and ground state.", "The gap in r²SCAN is typically 20 to 30% too narrow, by our tests."], "caution": "The crystal's structure or ground state is in some doubt; see the notes after the results.", "structure": {"cell": {"a": 5.889, "b": 8.325, "c": 17.669}, "sites": [["Ba", "4g", 0, 0.2345, 0], ["Ba", "8l", 0, 0.2583, 0.3375], ["In", "2b", 0, 0.5, 0.5], ["In", "2c", 0.5, 0.5, 0], ["In", "4i", 0, 0, 0.1702], ["Mo", "4j", 0.5, 0, 0.3335], ["O", "4h", 0, 0.2424, 0.5], ["O", "8l", 0, 0.2696, 0.1715], ["O", "8m", 0.2495, 0, 0.0872], ["O", "8m", 0.2631, 0, 0.2564], ["O", "8m", 0.2718, 0, 0.4096]], "relaxed_in": "r²SCAN", "starting_structure": "a guess, made by putting other elements into another crystal's structure, and relaxing or resizing it with learned potentials"}, "values": {"gap_slope_with_pressure_meV_per_GPa": -11.7, "gap_slope_with_log_volume_eV": 1.63, "least_direct_gap_slope_with_log_volume_eV": 1.58, "hydrostatic_bulk_modulus_GPa": 140}, "ground_state": {"method": "r²SCAN", "program": "dft", "energy_above_hull_meV_per_atom": 0, "band_gap_eV": 2.03, "magnetic_order": "none"}, "notes_on_the_results": {"notes": ["With 2% less and more volume (steps of 0.02 in ln V), and the shape and atoms relaxed, the pressure changes by +2.94 and −2.65 GPa, which is a bulk modulus of 140 GPa. Each 1% of volume changes a by 0.33%, b by 0.34% and c by 0.33%.", "The r²SCAN gap changes by −33 meV when squeezed and by +32 meV when stretched, so dE/d ln V is 1.63 eV and dE/dP is −11.7 meV per GPa.", "The least direct gap changes by −32 meV when squeezed and by +31 meV when stretched, so its dE/d ln V is 1.58 eV and its dE/dP is −11.3 meV per GPa.", "The remaining notes are on the crystal's structure and ground state.", "Learned potentials relaxed some other structures of this formula and put them higher, and DFT didn't calculate them, so one may still be lower."]}, "run_times": {"this_property": ["r²SCAN relaxation in a fixed cell, 6 runs (30 atoms, 120 k-points): from 17 s (3 steps) to 39 s (7 steps) on 16 vCPUs (AMD EPYC), summing to 3.0 min.", "r²SCAN single point with band energies, 3 runs (30 atoms, 24 k-points, bands at 25 k-points): 6 to 12 s each on 16 vCPUs (AMD EPYC), summing to 29 s.", "Together these used 57 vCPU-minutes."]}}